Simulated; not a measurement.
{"series": "Core levels after adsorption of butyl compounds, BuX, on amorphous Al₂O₃ with 7.2 OH per nm²", "what_changes": "the head group X", "about": "These values are gathered from the members' own records, and the series may have further members that aren't given here. A pair of members is compared in the methods that have both. The methods disagree on it if two put it in opposite orders, each by more than any stated margin, and it's otherwise too close to tell if one is within that margin. Signs are counted likewise. A percentage is null where the mean size is within the margin. Agreement between methods doesn't show that they're right.", "quantities": [{"quantity": "shift of the named atom's line from the free molecule's, in eV", "methods_and_checks": ["Plane-wave PAW DFT in VASP 6.6.1, as the difference of total energies with and without a core hole, corrected on a surface for the hole's periodic images. Each functional takes the same structure, which r²SCAN+rVV10 in our DFT code relaxed, mostly from a learned potential's proposal. Each element's binding energies are tied to one measured line, so the functionals' agreement on their size shows little, and it's their changes between members that test them. The runs have a frozen core, and on our test molecules r²SCAN's 2p shifts of Al, Si, P and S were on average 6 to 7% larger than all-electron PySCF's, by up to 0.6 eV, and some metals' were off by as large a share or more. A small shift whose initial- and final-state parts nearly cancel can be off by a larger one. A member with unlike atoms of an element gives the sort that its note names. Unless the quantity names an element, that atom can be of another element from one member to the next, as the one that binds comes first. Outside metals each face has its own zero, its vacuum level, so a change of binding energy between faces includes that of their potentials, and spectra wouldn't show it as it stands. Members can differ in their site and coverage, and their own records have the known errors."], "members": [{"member": "BuNH2", "note": "1s of N in BuNH2, bonded to 2 H and C, and to Al of the surface; counted from free BuNH2's N bonded to 2 H and C", "r²SCAN": 1.26, "HSE06": 1.3, "PBEsol": 1.18}, {"member": "BuOH", "note": "1s of O in BuOH, bonded to H and C, and to Al of the surface; counted from free BuOH's O bonded to H and C", "r²SCAN": 0.85, "HSE06": 0.87, "PBEsol": 0.74}, {"member": "BuPO3H2", "note": "2p3/2 of P in BuPO3H2, bonded to 3 O and C; counted from free BuPO3H2's P bonded to 3 O and C; its sort is unchecked against measurements", "r²SCAN": -0.06, "HSE06": -0.06, "PBEsol": -0.14}], "agreement": {"margin": 0.1, "all methods": {"on_each_member's_sign": {"agree": 2, "disagree": 0, "too_close_to_tell": 1}, "on_each_pair's_order": {"agree": 3, "disagree": 0}}, "HSE06 against r²SCAN": {"on_each_member's_sign": {"agree": 2, "disagree": 0, "too_close_to_tell": 1}, "on_each_pair's_order": {"agree": 3, "disagree": 0}, "mean_difference": 0.02, "mean_absolute_difference_as_percent_of_the_mean_size": 2.8, "mean_absolute_difference_in_changes_between_members_as_percent_of_their_mean_size": 3.0}, "PBEsol against r²SCAN": {"on_each_member's_sign": {"agree": 2, "disagree": 0, "too_close_to_tell": 1}, "on_each_pair's_order": {"agree": 3, "disagree": 0}, "mean_difference": -0.09, "mean_absolute_difference_as_percent_of_the_mean_size": 12.4, "mean_absolute_difference_in_changes_between_members_as_percent_of_their_mean_size": 2.3}}}, {"quantity": "C 1s binding energy from the clean face's vacuum level, in eV", "methods_and_checks": ["Plane-wave PAW DFT in VASP 6.6.1, as the difference of total energies with and without a core hole, corrected on a surface for the hole's periodic images. Each functional takes the same structure, which r²SCAN+rVV10 in our DFT code relaxed, mostly from a learned potential's proposal. Each element's binding energies are tied to one measured line, so the functionals' agreement on their size shows little, and it's their changes between members that test them. The runs have a frozen core, and on our test molecules r²SCAN's 2p shifts of Al, Si, P and S were on average 6 to 7% larger than all-electron PySCF's, by up to 0.6 eV, and some metals' were off by as large a share or more. A small shift whose initial- and final-state parts nearly cancel can be off by a larger one. A member with unlike atoms of an element gives the sort that its note names. Unless the quantity names an element, that atom can be of another element from one member to the next, as the one that binds comes first. Outside metals each face has its own zero, its vacuum level, so a change of binding energy between faces includes that of their potentials, and spectra wouldn't show it as it stands. Members can differ in their site and coverage, and their own records have the known errors."], "members": [{"member": "BuNH2", "note": "1s of C in BuNH2, bonded to 2 H, N and C", "r²SCAN": 291.71, "HSE06": 291.77, "PBEsol": 291.65}, {"member": "BuOH", "note": "1s of C in BuOH, bonded to 2 H, O and C", "r²SCAN": 292.4, "HSE06": 292.48, "PBEsol": 292.3}, {"member": "BuPO3H2", "note": "1s of C in BuPO3H2, bonded to 2 H, C and P; its sort is unchecked against measurements", "r²SCAN": 290.69, "HSE06": 290.77, "PBEsol": 290.71}], "agreement": {"margin": 0.1, "all methods": {"on_each_member's_sign": {"agree": 3, "disagree": 0}, "on_each_pair's_order": {"agree": 3, "disagree": 0}}, "HSE06 against r²SCAN": {"on_each_member's_sign": {"agree": 3, "disagree": 0}, "on_each_pair's_order": {"agree": 3, "disagree": 0}, "mean_difference": 0.0733, "mean_absolute_difference_as_percent_of_the_mean_size": 0.0, "mean_absolute_difference_in_changes_between_members_as_percent_of_their_mean_size": 1.2}, "PBEsol against r²SCAN": {"on_each_member's_sign": {"agree": 3, "disagree": 0}, "on_each_pair's_order": {"agree": 3, "disagree": 0}, "mean_difference": -0.0467, "mean_absolute_difference_as_percent_of_the_mean_size": 0.0, "mean_absolute_difference_in_changes_between_members_as_percent_of_their_mean_size": 7.0}}}, {"quantity": "shift from the substrate's own line, of a surface atom that the species has changed, in eV", "methods_and_checks": ["Plane-wave PAW DFT in VASP 6.6.1, as the difference of total energies with and without a core hole, corrected on a surface for the hole's periodic images. Each functional takes the same structure, which r²SCAN+rVV10 in our DFT code relaxed, mostly from a learned potential's proposal. Each element's binding energies are tied to one measured line, so the functionals' agreement on their size shows little, and it's their changes between members that test them. The runs have a frozen core, and on our test molecules r²SCAN's 2p shifts of Al, Si, P and S were on average 6 to 7% larger than all-electron PySCF's, by up to 0.6 eV, and some metals' were off by as large a share or more. A small shift whose initial- and final-state parts nearly cancel can be off by a larger one. A member with unlike atoms of an element gives the sort that its note names. Unless the quantity names an element, that atom can be of another element from one member to the next, as the one that binds comes first. Outside metals each face has its own zero, its vacuum level, so a change of binding energy between faces includes that of their potentials, and spectra wouldn't show it as it stands. Members can differ in their site and coverage, and their own records have the known errors."], "members": [{"member": "BuNH2", "note": "2p3/2 of surface Al bonded to 5 O, and to N of the species", "r²SCAN": 0.58, "HSE06": 0.59, "PBEsol": 0.55}, {"member": "BuOH", "note": "2p3/2 of surface Al bonded to 5 O, and to O of the species", "r²SCAN": 0.77, "HSE06": 0.78, "PBEsol": 0.73}, {"member": "BuPO3H2", "note": "2p3/2 of surface Al bonded to 4 O, and to O of the species; its sort is unchecked against measurements", "r²SCAN": 0.64, "HSE06": 0.65, "PBEsol": 0.63}], "agreement": {"margin": 0.1, "all methods": {"on_each_member's_sign": {"agree": 3, "disagree": 0}, "on_each_pair's_order": {"agree": 1, "disagree": 0, "too_close_to_tell": 2}}, "HSE06 against r²SCAN": {"on_each_member's_sign": {"agree": 3, "disagree": 0}, "on_each_pair's_order": {"agree": 2, "disagree": 0, "too_close_to_tell": 1}, "mean_difference": 0.01, "mean_absolute_difference_as_percent_of_the_mean_size": 1.5, "mean_absolute_difference_in_changes_between_members_as_percent_of_their_mean_size": 0.0}, "PBEsol against r²SCAN": {"on_each_member's_sign": {"agree": 3, "disagree": 0}, "on_each_pair's_order": {"agree": 1, "disagree": 0, "too_close_to_tell": 2}, "mean_difference": -0.0267, "mean_absolute_difference_as_percent_of_the_mean_size": 4.0, "mean_absolute_difference_in_changes_between_members_as_percent_of_their_mean_size": 15.8}}}, {"quantity": "O 1s binding energy from the clean face's vacuum level, in eV", "methods_and_checks": ["Plane-wave PAW DFT in VASP 6.6.1, as the difference of total energies with and without a core hole, corrected on a surface for the hole's periodic images. Each functional takes the same structure, which r²SCAN+rVV10 in our DFT code relaxed, mostly from a learned potential's proposal. Each element's binding energies are tied to one measured line, so the functionals' agreement on their size shows little, and it's their changes between members that test them. The runs have a frozen core, and on our test molecules r²SCAN's 2p shifts of Al, Si, P and S were on average 6 to 7% larger than all-electron PySCF's, by up to 0.6 eV, and some metals' were off by as large a share or more. A small shift whose initial- and final-state parts nearly cancel can be off by a larger one. A member with unlike atoms of an element gives the sort that its note names. Unless the quantity names an element, that atom can be of another element from one member to the next, as the one that binds comes first. Outside metals each face has its own zero, its vacuum level, so a change of binding energy between faces includes that of their potentials, and spectra wouldn't show it as it stands. Members can differ in their site and coverage, and their own records have the known errors."], "members": [{"member": "BuOH", "note": "1s of O in BuOH, bonded to H and C, and to Al of the surface", "r²SCAN": 539.5, "HSE06": 539.51, "PBEsol": 539.45}, {"member": "BuPO3H2", "note": "1s of O in BuPO3H2, bonded to P, and to Al of the surface; its sort is unchecked against measurements", "r²SCAN": 537.33, "HSE06": 537.32, "PBEsol": 537.33}], "agreement": {"margin": 0.1, "all methods": {"on_each_member's_sign": {"agree": 2, "disagree": 0}, "on_each_pair's_order": {"agree": 1, "disagree": 0}}, "HSE06 against r²SCAN": {"on_each_member's_sign": {"agree": 2, "disagree": 0}, "on_each_pair's_order": {"agree": 1, "disagree": 0}, "mean_difference": 0.0, "mean_absolute_difference_as_percent_of_the_mean_size": 0.0, "mean_absolute_difference_in_changes_between_members_as_percent_of_their_mean_size": 0.9}, "PBEsol against r²SCAN": {"on_each_member's_sign": {"agree": 2, "disagree": 0}, "on_each_pair's_order": {"agree": 1, "disagree": 0}, "mean_difference": -0.025, "mean_absolute_difference_as_percent_of_the_mean_size": 0.0, "mean_absolute_difference_in_changes_between_members_as_percent_of_their_mean_size": 2.3}}}]}